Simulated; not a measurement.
{"formula": "Hf3GeO8", "space_group": "I-42m", "property": "point defect", "of": {"defect": "Ge vacancy"}, "method": {"name": "r²SCAN supercell at one k-point, searched from several starting structures in PBEsol, corrected for its size, and set against HSE06's band edges", "program": "VASP 6.6.1, with our DFT code for the band edges and the permittivity, and pydefect 0.10.1 for the correction", "known_error": "This sort of defect wasn't checked systematically, but donors' levels deeper than 0.1 eV were 0.4 eV from measured ones on average, and anion vacancies' 0.6 eV; formation energies were 0.5 eV off for Schottky and Frenkel pairs, nearly all in halides, and a like calculation of neutral oxygen vacancies was 0.8 eV off."}, "notes": ["Charges from +4 to −4 were calculated, in a supercell of 60 atoms whose images lie 9.5 Å apart. There, at one mean-value k-point, away from Γ, VASP relaxed 63 defect structures with PBEsol, and then, with r²SCAN, the best at each charge that the defect held. A relaxation stops, often at its first step in the second functional, once it is predicted to gain under 4 meV more in the first or 8 meV in the second, and that gain is counted. One that runs out of steps may have up to 50 meV left. The size correction (after Kumagai and Oba) uses a static permittivity of 15 to 26 by axis.", "The band edges are HSE06's, by our DFT code, 6.4 eV apart. Aligned by the mean electrostatic potential, HSE06's valence-band top lies 0.73 eV below r²SCAN's, and its conduction-band bottom 0.47 eV above r²SCAN's, whose gap is 5.18 eV with the supercell's settings. These values leave out spin–orbit coupling, which narrows the ground state's gap by 0.04 eV. Unless it is said below, a deep level stays put while those edges move, so its depth changes by that edge's shift.", "At a charge of −2 or above, the vacancy's holes can bond the anions around it in many ways. So further starting structures brought those anions together, or moved one towards the empty site. The most promising new structures, if any, were also relaxed in r²SCAN, and count where it finds them clearly lower. A still lower one isn't ruled out.", "Each charge's spin was chosen at a k-point that splits degenerate levels, and in PBEsol unless another came close there, so a higher one may be the true one.", "The remaining notes are on the crystal's structure and ground state.", "The gap in r²SCAN is typically 20 to 30% too narrow, by our tests."], "caution": "Some of these results are doubtful; see the notes after them.", "structure": {"cell": {"a": 4.984, "c": 10.442}, "sites": [["Hf", "2a", 0, 0, 0], ["Hf", "4d", 0, 0.5, 0.25], ["Ge", "2b", 0, 0, 0.5], ["O", "8i", 0.1966, 0.1966, 0.1599], ["O", "8i", 0.2148, 0.2148, 0.4113]], "relaxed_in": "r²SCAN", "starting_structure": "a calculated one from the Materials Project"}, "values": {"stable_charges": null, "transition_levels": null, "formation_energy_with_fermi_level_at_valence_band_top_eV": null, "formation_energy_with_fermi_level_in_mid_gap_eV": null}, "ground_state": {"method": "r²SCAN", "program": "our DFT code", "energy_above_hull_meV_per_atom": 12, "magnetic_order": "none"}, "notes_on_the_results": {"notes": ["The defect's levels aren't settled, since at a charge of +1 a run didn't finish or didn't settle.", "The study goes on without counting those runs of the defect, so none of the numbers below is settled. That leaves no calculated state at a charge of +1, though one there may be stable. It may lie far lower, so any formation energy below may be far too high, and any charge beyond those that were calculated is a guess. As the Fermi level rises through the gap, the defect's charge goes from +3 to +2, then 0, then −1, then −2, then −4. (+3/+2) lies 0.69 eV above the valence-band top and 5.69 eV below the conduction-band bottom. (+2/0) isn't settled: at a charge of +1, a state that holds its electron may be missing. Whatever that state's energy, the charges +2 and 0 cross 1.74 eV above the valence-band top and 4.64 eV below the conduction-band bottom. The charge of 0 may not be stable at all, since the state at a charge of +1 may lie lower. (0/−1) lies 1.88 eV above the valence-band top and 4.50 eV below the conduction-band bottom. (−1/−2) lies 2.03 eV above the valence-band top and 4.35 eV below the conduction-band bottom. (−2/−4) lies 2.34 eV above the valence-band top and 4.04 eV below the conduction-band bottom. It takes more than one electron at once (negative U), and there the charge −3 lies 0.30 eV higher with its hole self-trapped (and its self-interaction taken out).", "At a charge of −4, its 4 nearest O (at first 1.77 Å away) move about 0.25 Å outwards. At a charge of −2, its 4 nearest O (at first 1.77 Å away) move by up to 0.3 Å outwards, and two O have formed a bond of 1.45 Å. At a charge of −1, with one unpaired electron and 86% of the atoms' spin on two O, its 4 nearest O (at first 1.77 Å away) move by up to 0.3 Å outwards and 0.1 Å inwards, and two O have formed a bond of 1.34 Å. At a charge of 0, its 4 nearest O (at first 1.77 Å away) move by under 0.05 Å on average, and 4 atoms have between them formed 2 O–O bonds of 1.45 Å. At a charge of +2, with two unpaired electrons and 88% of the atoms' spin on four O, its 4 nearest O (at first 1.77 Å away) move about 0.1 Å inwards, and 4 atoms have between them formed 2 O–O bonds of 1.34 Å.", "Formation energy, not settled: 1.70 eV with the Fermi level in mid-gap (1.69 eV at the valence-band top and −11.07 eV at the conduction-band bottom), under the conditions of growth that favour the defect most, with a chemical potential, counted from the element at 0 K, of −3.36 eV for Ge, in equilibrium with O₂ gas at 1000 K and 1 bar, solid HfO₂ from the Materials Project and solid HfGeO₄ from the Materials Project. Under the conditions that favour it least, it costs 3.36 eV more. Where the energy is below zero, the defect would form until it had moved the Fermi level. These energies put the crystal 12 meV per atom above its competing phases of other formulas, which is within the functional's error, so it is taken as level with them, which narrows the chemical potentials' range or fixes them.", "At a charge of −3 the defect can capture an electron from the conduction-band bottom, which frees 4.34 eV. Its luminescence isn't settled, since its levels aren't, so these numbers are only for information. The atoms then move, by 3.9 amu^½ Å in mass-weighted distance, and give 1.56 eV to phonons, so the emission peaks at 2.78 eV. Of that relaxation, 0.59 eV is the correction for the cell's size, mostly for the ions' polarisation beyond it. The motion and its forces are only those within the cell. By the forces that set off that motion, the phonons' mean energy is 49 meV, and so the Huang–Rhys factor is 32. That makes the band 0.65 eV wide at half its height in the cold, and 0.76 eV at 300 K. The two states' parabolas cross 1.2 eV up, which is the classical barrier to capture without light. Any error in HSE06's gap passes into these energies. This capture is at the level (−3/−4), 2.04 eV above the valence-band top and 4.34 eV below the conduction-band bottom. That isn't among the levels above, since the state at a charge of −3 misses being stable by 0.30 eV where it comes nearest. In that state the hole traps itself. 74% of its orbital is on one O, with 7% on another O nearby. The first O's 3 bonds to Hf, of 2.01 to 2.20 Å, lengthen by between 0.11 and 0.25 Å."]}, "run_times": {"this_property": ["Our DFT code, HSE06 single point with band energies (12 atoms, 75 k-points, bands at 6 k-points): 70 s on 16 vCPUs (AMD EPYC).", "Our DFT code, r²SCAN single point with band energies (12 atoms, 147 k-points, bands at 4 k-points): 12 s on 4 vCPUs (Intel Xeon Platinum 8259CL).", "Our DFT code, r²SCAN DFPT Γ-point phonons, permittivity and Born charges with their ground state (12 atoms, 75 k-points, further k-points of its own for the field's response): 65 s on 4 vCPUs (Intel Xeon 6975P-C).", "pydefect, finite-size charge corrections, 63 runs: 2 to 3 s each on 4 vCPUs, summing to 2.3 min.", "Its runs, timed or not, include those on the perfect crystal, and any on an element, but not those behind its hull of competing phases."]}}